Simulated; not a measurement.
{"film": "Ru", "face": "Ru(0001)", "precursor": "Ru(CH2CHCHCH2)(CO)3", "co_reactants": ["N2O"], "about": "A calculated cycle of thermal atomic layer deposition (ALD), in growth on one face of the film itself, so it says nothing of nucleation on another material. Its values are calculated, and use a measurement only where they say so. The precursor and the process may never have been tried, and volatility wasn't calculated. * marks an adsorbed species, (g) a gas and (s) a solid. Formulas show which atoms are joined, and no multiple bonds.", "caveat": "In rev-vdW-DF2's tests of this slab with Cl, CO and an adatom, a finer k-mesh than the energies' moved an energy of adsorption by up to 0.01 eV (0.5%), a wider cell (where the site was the same) by 0.01 eV (0.6%), and more held layers by 0.07 eV (3.3%), where the percentages are of those energies' mean size.", "series": ["Thermal ALD on Ru(0001) with N2O, in which the metal's precursor changes", "Thermal ALD on Ru(0001) from Ru(CH2CHCHCH2)(CO)3, in which the co-reactant changes", "Thermal ALD from Ru(CH2CHCHCH2)(CO)3 and N2O, in which the film or its face changes"], "conditions": "Ru(CH2CHCHCH2)(CO)3 at 10 Pa for 2 s, then N2O at 100 Pa for 10 s, each followed by 5 s in vacuum.", "method": {"slab": "The slab was cut from the crystal at rev-vdW-DF2's lattice (a = 2.711, c = 4.276 Å), and is 6.4 Å thick, with its lowest 50% of atoms held.", "dft": "Plane-wave PAW DFT in our DFT code. Each adsorbed fragment and each step was calculated alone on a slab about 11 to 14 Å wide. Learned potentials proposed poses and paths, and rev-vdW-DF2 gave the structures and the adsorbates' harmonic vibrations. r²SCAN+rVV10, optB88-vdW and RPBE are single points on those. optB88-vdW is close kin to rev-vdW-DF2, so their agreement shows little. RPBE has no dispersion, and can leave a molecule unbound on those structures, which acts as a false barrier to its landing, so its kinetics means little for bulky precursors.", "network": "The steps were listed by rule: the loss of each ligand, the scissions of small fragments, chosen transfers of H and of ligands, and the ways to volatile products. A step outside that list may be faster. A metal complex or silane that any of our cycles doses is taken only in the pose in which it lands, even where a step makes it on the face. Some have a form that is lower by 0.2 to about 2 eV, so such a step can be far too slow. A larger ligand breaks down only by the one or two routes that a rough search with the learned potential PET-MAD found easiest, and takes H in one order. That choice matters: for one Ru precursor, adding other cycles' carbon fragments cut the growth 7 to 600 times, and the precursor's own deposition thousands of times.", "rates": "Harmonic transition-state theory, on the adsorbates' own modes less a saddle's lowest, with those under 50 cm⁻¹ raised to that, and ideal gases with their full entropy. There's no tunnelling, and equivalent paths count once. Diffusion and a molecule's landing in its adsorbed state are assumed to have no barrier. An atom joins or leaves a solid, with no barrier, as a bare adatom. On a flat face a lone one usually lies well above the solid, so the last ligand may leave more easily at a real step or island. A metal atom can also do so with one of the face's O, as at a kink, and in a further run with one halogen. Either can give etching, which may or may not be real. Where DFT's layers of a compound film's own elements, or of Al or Zn, gather into islands, atoms also pass straight between those and the solids, which can speed etching as well as growth, though a step's values are a lone adatom's. Other atoms first have to leave theirs.", "simulation": "Our own mean-field rate equations, with 15 sites a nm² and nothing fitted to measurements, ran from the clean face for up to 100 cycles. Residues can go on building up for thousands, so even a growth that isn't marked as still changing may later fall, or stop. By-products never return, one with a metal, Si or B but no C or H leaves no faster than its vapour pressure in that functional allows (where it isn't also a reactant, and the calculated solids and 100 Pa of O2 can make it up; RPBE's is often many powers of ten above the others', and can give false etching), and the face keeps its structure. In a cycle, residues stay on top and block the face, and a solid that their chemical potentials favour is only noted. The precursor was also run by itself, on the steps that all its cycles on this face share, and once more with its metal's carbides, nitrides, oxides and phosphides free to grow and one atomic layer of the film within reach. Any carbon of its own can also become graphite, with no barrier, in a third such run, and in no other. In those three its own O, and its N except on a nitride, are crowded as its other fragments are. No other solid has a surface of its own, so the model can miss the growth of an oxide that ends a real window. The cycles ended sooner only where they repeated exactly, or were very slow to integrate. Any others are marked as still changing if their deposit varied by over 5% plus 0.005 atoms a nm² in the last 30, unless they swing. A swing's mean can depend on the time steps. Bare foreign adatoms that are under 1e-20 a site name no solid, unless the face also holds islands of them, or bare carbon chains.", "crowding": "A fragment's binding weakens as in DFT's layers of it, or of one with the same two or more atoms other than H, and steeply beyond the densest, which a small cell can make too sharp for a large ligand. Any other, and NH3, is raised by the layer's spreading pressure times its van der Waals footprint, and if it's volatile by at most its binding. Any attraction in DFT's layers is left out, unless single atoms gather into islands. A gas with a calculated vapour pressure counts as volatile above 1e-4 Pa, a sharp switch that can itself start or stop the growth. Only this cycle's own layers lend their curves, so another cycle on this face may crowd the same fragment differently. A molecule that may lie on top of the layer takes almost no room, so one that evaporates slowly can pile up past a layer. A metal complex's saddle is raised as its reactants are, and any other by the mean of its two sides. There are no hydrogen bonds between unlike species, so NH3 and H2O are hindered too much. In 5678 of our rev-vdW-DF2 calculations of a fragment or a saddle in a layer of another, made after this rule was chosen, the mean rise was 0.52 eV, and 0.80 eV by this rule, whose mean error was 0.50 eV (77% of the rises' mean size). 40% of those layers were of O, CO, Cl or F, and 75% on pure metals. A full layer can jam, since a step's products need their whole size in it, which can give a false lack of growth. Growth can be very sensitive to those sizes: making one residue 7% smaller cut one cycle's a hundredfold, and giving fragments that differ only in H their own sizes, in place of one, moved some onsets by over 200 K, in several functionals alike. The model also assumes that H crowds only H, that bare metal atoms crowd only each other, that a co-reactant's own O, N, halogen, Si, B, Al or Zn species crowd only each other (but for O beside a halide or oxide precursor), and that all the rest crowd each other. In DFT's layers those groups do crowd each other. The assumption stands in for a real layer's defects and for reactions on top of it, so the groups' amounts can add up to more than a real face holds. One further run has a single group. Where a layer was calculated in two cells, and its lone fragment binds more strongly in the wider one than in the narrower, that gain is left out, as is any smaller repulsion."}, "checks_against_measurements": ["This model missed our pass mark against published processes (70% of each outcome right, and temperatures within 50 K, better than guessing their median and 75% in order). So did an earlier version, whose cases guided its changes. It ran at its own doses, on flat faces, and is fitted to no case, but wasn't built blind to any. Growth counted, self-limited or not, at any temperature that the paper tried, unless one foreign solid stayed favoured. The figures are rev-vdW-DF2's. Its new cases are too few for a pass. Of 6 processes that grew the metal, it grew it in 3, but all of those are just old cases with one more dose. In 6 that grew an oxide or a nitride, it grew no metal, but nothing else either. For 7 precursors, its temperatures of decomposition were a mean 219 K from the published ones (42% of the absolute temperature; +162 K with its sign), or 120 K (23%; +40 K) if their carbon can become graphite, against 85 K for guessing their median. Many of the published ones are only upper bounds, and one is disputed. On the old cases, which are no test of the changes, it grew the metal in 19 of the 24 that did (RPBE in 4, and rev-vdW-DF2 in 2 if every adsorbate crowds every other), and wrongly in 3 of the 11 that didn't. It was off by 78 K (16%; +58 K) in 18 lowest reported temperatures of growth, against 47 K for guessing, and by 267 K (50%; +255 K) in 8 of decomposition, or 126 K (24%; +37 K) with graphite, against 86 K. Temperatures outside 50 to 650 °C count as those ends, and without graphite 9 of the 15 precursors didn't decompose below 650 °C. Most of the processes that grew the metal burn the ligands of Ru, Rh or Ir, and none confirms the model's growth from a chloride, or of a silicide or an aluminide.", "Against the tabulated enthalpies of 26 whole reactions of 12 precursors (halides, carbonyls and RuO₄), for each molecule of precursor, the mean absolute error was 1.57 eV (47% of the mean size) in rev-vdW-DF2, 1.59 (47%) in r²SCAN+rVV10, 1.94 (57%) in optB88-vdW and 1.76 (52%) in RPBE. Every one was too far uphill in every method, so the methods' spread doesn't show this error. VASP repeated three of them in all but RPBE, and was a further 0.05 to 0.36 eV uphill (2% to 13% of the error). In rev-vdW-DF2, 93 differences between them of over 0.3 eV (5.1 on average) were 15% off, and 95% had the right sign. So rev-vdW-DF2 missed our pass mark (0.5 eV and 15%). For 3 that burn two precursors' ligands, the mean absolute error was 5.53 eV (8.9% of the mean size) in rev-vdW-DF2, 4.46 (7.1%) in r²SCAN+rVV10, 5.67 (9.1%) in optB88-vdW and 4.88 (7.8%) in RPBE. So rev-vdW-DF2 missed our pass mark (the same).", "Against 15 barriers of small molecules on Ru, Rh, Ir and NiAl, derived from measurements (three are those of functionals that match molecular beams, one of them RPBE), the mean absolute error was 0.41 eV (46% of the mean size) in rev-vdW-DF2, 0.50 (55%) in r²SCAN+rVV10, 0.35 (39%) in optB88-vdW and 0.16 (18%) in RPBE. On average rev-vdW-DF2 put the 7 from the gas 0.56 eV (77%) too low, the 5 splittings on the surface 0.29 eV (31%) too low and the 3 recombinations 0.28 eV (22%) too high. In rev-vdW-DF2, 29 differences between them of over 0.2 eV (0.87 on average) were 58% off, and 86% had the right sign. So rev-vdW-DF2 missed our pass mark (0.2 eV and 25%, with differences under 50% off and 85% right in sign). RPBE met it. Trends between faces are barely tested. No measured case had a halogen, a precursor or a large ligand, or was on Mo or a silicide.", "Against 9 binding energies of H, O and small molecules on Ru, Rh and Ir, derived from measurements, the mean absolute error was 0.33 eV (29% of the mean size) in rev-vdW-DF2, 0.49 (43%) in r²SCAN+rVV10, 0.33 (29%) in optB88-vdW and 0.29 (25%) in RPBE. In rev-vdW-DF2, all of them were too strong. RPBE's error is mostly that of NH₃ and two alkanes, which it binds too weakly or not at all. In rev-vdW-DF2, 7 differences between them of over 0.2 eV (0.61 on average) were 25% off, and 100% had the right sign. So rev-vdW-DF2 missed our pass mark (0.2 eV and 25%, with differences under 50% off and 85% right in sign). Trends between faces are barely tested. No measured case had a halogen, a precursor or a large ligand, or was on Mo or a compound."], "this_network": {"fragments": 82, "steps": {"with a saddle": 142, "with no saddle on their lowest proposed path": 3, "with an estimated top": 1}, "layers": 17}, "how_steps_are_given": "Each functional's list is the reaction energy and the barrier (electronic, in eV), and log10 of the rate constant per second at 200, 300 and 400 °C. All are for the bare face, and count from reactants that lie apart, so crowding changes them. A rate is the constant times each reactant's coverage, and a landing's is for one site at its dose's pressure. The bonds and the prefactor are rev-vdW-DF2's, and the prefactor goes with the electronic barrier at 300 °C. The lists of fastest steps rank only scissions, chosen transfers and desorption, and not additions or most other reverse steps, which may be faster.", "cycle": {"simulation": "rev-vdW-DF2's at 350 °C", "outcome": "self-limited growth", "its last cycle's balance for each Ru atom, to two figures, without traces but with side reactions, which an endless supply of gas can make huge": "Ru(CH2CHCHCH2)(CO)3(g) + 8.3 N2O(g) → Ru(s) + 4.3 CO2(g) + 0.08 HCN(g) + 2.6 CO(g) + 2.9 H2(g) + 8.2 N2(g) + 0.078 NO(g)", "route": "One closed route along that cycle's net flows, for one unit of Ru. Others run beside it, so its net reaction needn't be the balance.", "net": {"reaction": "Ru(CH2CHCHCH2)(CO)3(g) + 11 N2O(g) → Ru(s) + 7 CO2(g) + 3 H2(g) + 11 N2(g)", "electronic energy, and free energy at 200, 300 and 400 °C with each gas at 1 bar, in eV": {"rev-vdW-DF2": [-26.09, -32.82, -34.02, -35.24], "r²SCAN+rVV10": [-27.13, -33.86, -35.06, -36.28], "optB88-vdW": [-27.04, -33.76, -34.96, -36.18], "RPBE": [-26.96, -33.69, -34.89, -36.11]}, "agreement": "The functionals agree on the sign at 300 °C, where they differ by up to 1.04 eV, or 3% of its mean size.", "by_other_methods": {"about": "Enthalpy at 298 K, partly from measurement. The gases and the solid's free atoms are in each method, in Gaussians, with rev-vdW-DF2's vibrations. The atoms condense by their elements' measured enthalpies of sublimation (CRC Handbook, 2000), and a compound forms from its elements in rev-vdW-DF2. It has no spin–orbit coupling, whose lowering of a heavy atom would put deposition further downhill. No rate or simulation uses it. Against the tabulated enthalpies of 12 reductions of gaseous halides and oxides by H₂, the mean absolute error was 0.46 eV (20% of the mean size) in ωB97M-V, 0.55 (23%) in ωB97M(2) and 0.35 (15%) in CCSD(T). So ωB97M-V missed our pass mark (0.5 eV and 15%). On the 26 reactions by which the slabs' methods were checked, the mean absolute error was 0.72 eV (21% of the mean size) in ωB97M-V, 0.85 (25%) in ωB97M(2) and 0.32 (9.4%) in CCSD(T). On the 3 that burn ligands, the mean absolute error was 1.68 eV (2.7% of the mean size) in ωB97M-V, 1.68 (2.7%) in ωB97M(2) and 0.32 (2.1%) in CCSD(T) (on the 1 that gave a value). No scored case had Rh or Ir.", "enthalpy_at_25_°C_eV": {"CCSD(T)": -34.09, "ωB97M-V": -34.61, "ωB97M(2)": -33.43}}}, "doses": [{"dose": "Ru(CH2CHCHCH2)(CO)3", "sum": "Ru(CH2CHCHCH2)(CO)3(g) + 3 O* → Ru(s) + 3 CO2(g) + CCHC* + 5/2 H2(g) + C*", "steps": [{"step": "Ru(CH2CHCHCH2)(CO)3(g) → Ru(CH2CHCHCH2)(CO)3*", "rev-vdW-DF2": [-4.23, 0.0, 3.7, 3.7, 3.6], "r²SCAN+rVV10": [-4.88, 0.0, 3.7, 3.7, 3.6], "optB88-vdW": [-4.0, 0.0, 3.7, 3.7, 3.6], "RPBE": [-1.61, 0.0, 3.7, 3.7, 3.6]}, {"step": "Ru(CH2CHCHCH2)(CO)3* → Ru(CH2CHCHCH)(CO)3* + H*", "rev-vdW-DF2": [-0.32, 0.29, 11.2, 11.6, 11.8], "r²SCAN+rVV10": [-0.36, 0.3, 11.1, 11.5, 11.8], "optB88-vdW": [-0.26, 0.34, 10.7, 11.1, 11.4], "RPBE": [-0.28, 0.33, 10.8, 11.3, 11.6], "bonds_at_the_saddle": "C–H 1.58 Å", "log10_prefactor": 14.1}, {"step": "Ru(CH2CHCHCH)(CO)3* → Ru(CO)3* + CH2CHCHCH*", "rev-vdW-DF2": [-0.12, 0.56, 7.6, 8.8, 9.6], "r²SCAN+rVV10": [-0.13, 0.67, 6.5, 7.8, 8.7], "optB88-vdW": [-0.06, 0.49, 8.3, 9.4, 10.1], "RPBE": [-0.17, 0.18, 11.7, 12.1, 12.4], "bonds_at_the_saddle": "Ru–C 2.83 Å", "log10_prefactor": 13.7}, {"step": "Ru(CO)3* → Ru(CO)2* + CO*", "note": "Its top isn't a converged saddle, but is held where a learned potential's was.", "rev-vdW-DF2": [-0.11, 0.21, 11.0, 11.3, 11.6], "r²SCAN+rVV10": [-0.18, 0.24, 10.7, 11.1, 11.4], "optB88-vdW": [-0.08, 0.23, 10.8, 11.2, 11.5], "RPBE": [-0.05, 0.26, 10.4, 10.9, 11.2], "log10_prefactor": 13.2}, {"step": "CH2CHCHCH* → CHCHCHCH* + H*", "rev-vdW-DF2": [-0.45, 0.32, 10.6, 10.9, 11.2], "r²SCAN+rVV10": [-0.52, 0.28, 11.0, 11.2, 11.4], "optB88-vdW": [-0.28, 0.48, 8.9, 9.5, 10.0], "RPBE": [-0.29, 0.47, 9.0, 9.6, 10.0], "bonds_at_the_saddle": "C–H 1.46 Å", "log10_prefactor": 13.7}, {"step": "Ru(CO)2* → Ru(CO)* + CO*", "rev-vdW-DF2": [0.18, 0.41, 9.1, 9.9, 10.5], "r²SCAN+rVV10": [0.25, 0.51, 8.0, 9.0, 9.7], "optB88-vdW": [0.07, 0.33, 10.0, 10.6, 11.1], "RPBE": [-0.23, 0.13, 12.1, 12.4, 12.6], "bonds_at_the_saddle": "Ru–O 3.27 Å", "log10_prefactor": 13.5}, {"step": "CHCHCHCH* → CHCHCHC* + H*", "rev-vdW-DF2": [-0.36, 0.24, 11.6, 11.9, 12.1], "r²SCAN+rVV10": [-0.41, 0.23, 11.7, 12.0, 12.2], "optB88-vdW": [-0.34, 0.26, 11.3, 11.7, 11.9], "RPBE": [-0.34, 0.25, 11.4, 11.8, 12.0], "bonds_at_the_saddle": "C–H 1.58 Å", "log10_prefactor": 14.0}, {"step": "CHCHCHC* → CHCHC* + CH*", "rev-vdW-DF2": [-0.01, 0.83, 4.5, 6.0, 7.0], "r²SCAN+rVV10": [-0.1, 0.87, 4.0, 5.6, 6.7], "optB88-vdW": [-0.03, 0.85, 4.3, 5.8, 6.9], "RPBE": [0.0, 0.84, 4.3, 5.9, 7.0], "bonds_at_the_saddle": "C–C 1.91 Å", "log10_prefactor": 13.3}, {"step": "CHCHC* → CCHC* + H*", "rev-vdW-DF2": [0.09, 0.65, 7.6, 8.6, 9.3], "r²SCAN+rVV10": [0.06, 0.66, 7.5, 8.5, 9.2], "optB88-vdW": [0.17, 0.73, 6.7, 7.9, 8.7], "RPBE": [0.14, 0.7, 7.0, 8.1, 8.9], "bonds_at_the_saddle": "C–H 1.67 Å", "log10_prefactor": 14.3}, {"step": "Ru(CO)* → Ru* + CO*", "rev-vdW-DF2": [-0.19, 0.27, 10.0, 10.5, 10.9], "r²SCAN+rVV10": [-0.21, 0.27, 9.9, 10.5, 10.8], "optB88-vdW": [-0.22, 0.26, 10.1, 10.5, 10.9], "RPBE": [-0.22, 0.31, 9.6, 10.2, 10.6], "bonds_at_the_saddle": "Ru–C 2.84 Å", "log10_prefactor": 12.9}, {"step": "CO* + O* → CO2*", "times": "3", "rev-vdW-DF2": [1.39, 1.67, -4.9, -1.8, 0.4], "r²SCAN+rVV10": [1.45, 1.85, -6.7, -3.3, -0.9], "optB88-vdW": [1.46, 1.68, -5.0, -1.9, 0.3], "RPBE": [1.5, 1.68, -4.9, -1.8, 0.3], "bonds_at_the_saddle": "O–C 1.69 Å", "log10_prefactor": 12.9}, {"step": "CO2* → CO2(g)", "times": "3", "rev-vdW-DF2": [0.5, 0.5, 10.9, 11.8, 12.4], "r²SCAN+rVV10": [0.74, 0.74, 8.3, 9.7, 10.6], "optB88-vdW": [0.45, 0.45, 11.4, 12.2, 12.8], "RPBE": [-0.37, 0.0, 13.0, 13.1, 13.1], "log10_prefactor": 16.2}, {"step": "CH* → C* + H*", "rev-vdW-DF2": [0.05, 0.84, 5.2, 6.6, 7.6], "r²SCAN+rVV10": [-0.04, 0.82, 5.4, 6.8, 7.8], "optB88-vdW": [0.11, 0.9, 4.6, 6.1, 7.2], "RPBE": [0.12, 0.9, 4.7, 6.2, 7.2], "bonds_at_the_saddle": "C–H 1.62 Å", "log10_prefactor": 14.1}, {"step": "2 H* → H2*, with no saddle by assumption", "times": "5/2", "note": "Many starts of H2* fell apart as they relaxed on the learned potential PET-MAD, so the simulation lets it split and rejoin with no saddle, beside any path that has one. DFT didn't test that.", "reaction_energy_eV": {"rev-vdW-DF2": 0.71, "r²SCAN+rVV10": 0.77, "optB88-vdW": 0.67, "RPBE": 0.66}}, {"step": "H2* → H2(g)", "times": "5/2", "rev-vdW-DF2": [0.52, 0.52, 9.1, 9.9, 10.5], "r²SCAN+rVV10": [0.69, 0.69, 7.3, 8.5, 9.3], "optB88-vdW": [0.44, 0.44, 9.9, 10.6, 11.1], "RPBE": [0.28, 0.28, 11.6, 12.0, 12.3], "log10_prefactor": 14.5}, {"step": "Ru* → Ru(s)", "reaction_energy_eV": {"rev-vdW-DF2": -1.34, "r²SCAN+rVV10": -1.37, "optB88-vdW": -1.26, "RPBE": -1.24}}]}, {"dose": "N2O", "sum": "11 N2O(g) + CCHC* + C* → 4 CO2(g) + 1/2 H2(g) + 11 N2(g) + 3 O*", "steps": [{"step": "N2O(g) → N2O*", "times": "11", "rev-vdW-DF2": [-1.25, 0.0, 5.1, 5.0, 5.0], "r²SCAN+rVV10": [-1.47, 0.0, 5.1, 5.0, 5.0], "optB88-vdW": [-1.22, 0.0, 5.1, 5.0, 5.0], "RPBE": [-0.2, 0.0, 3.6, 3.3, 3.1]}, {"step": "CCHC* → CHC* + C*", "rev-vdW-DF2": [-0.33, 0.91, 4.3, 5.9, 7.1], "r²SCAN+rVV10": [-0.47, 0.86, 4.7, 6.3, 7.4], "optB88-vdW": [-0.3, 0.95, 3.9, 5.6, 6.8], "RPBE": [-0.27, 0.96, 3.7, 5.5, 6.7], "bonds_at_the_saddle": "C–C 1.90 Å", "log10_prefactor": 13.9}, {"step": "N2O* → N2* + O*", "times": "11", "rev-vdW-DF2": [-2.83, 0.04, 12.1, 12.2, 12.2], "r²SCAN+rVV10": [-2.99, 0.02, 12.3, 12.3, 12.4], "optB88-vdW": [-2.95, 0.04, 12.1, 12.2, 12.2], "RPBE": [-3.04, 0.08, 11.7, 11.9, 12.0], "bonds_at_the_saddle": "N–O 1.43 Å", "log10_prefactor": 12.6}, {"step": "CHC* → CH* + C*", "rev-vdW-DF2": [-0.3, 1.04, 2.1, 3.9, 5.3], "r²SCAN+rVV10": [-0.41, 1.07, 1.8, 3.7, 5.1], "optB88-vdW": [-0.32, 1.03, 2.2, 4.0, 5.4], "RPBE": [-0.26, 1.05, 2.0, 3.9, 5.2], "bonds_at_the_saddle": "C–C 2.12 Å", "log10_prefactor": 13.1}, {"step": "N2* → N2(g)", "times": "11", "rev-vdW-DF2": [0.74, 0.74, 8.0, 9.2, 10.1], "r²SCAN+rVV10": [0.84, 0.84, 7.0, 8.4, 9.3], "optB88-vdW": [0.73, 0.73, 8.1, 9.3, 10.2], "RPBE": [0.31, 0.31, 12.6, 13.0, 13.1], "log10_prefactor": 15.8}, {"step": "CH* → C* + H*", "values": "as above"}, {"step": "C* + O* → CO*", "times": "4", "rev-vdW-DF2": [0.25, 2.28, -10.4, -6.1, -3.2], "r²SCAN+rVV10": [0.44, 2.51, -12.7, -8.1, -4.8], "optB88-vdW": [0.18, 2.3, -10.6, -6.3, -3.3], "RPBE": [-0.21, 2.21, -9.6, -5.5, -2.6], "bonds_at_the_saddle": "C–O 1.77 Å", "log10_prefactor": 13.9}, {"step": "CO* + O* → CO2*", "times": "4", "values": "as above"}, {"step": "CO2* → CO2(g)", "times": "4", "values": "as above"}, {"step": "2 H* → H2*, with no saddle by assumption", "times": "1/2", "values": "as above"}, {"step": "H2* → H2(g)", "times": "1/2", "values": "as above"}]}]}, "competing_reactions": {"fastest_steps_of_each_reactant_and_ligand": {"Ru(CH2CHCHCH2)(CO)3*": [{"step": "Ru(CH2CHCHCH2)(CO)3* → Ru(CH2CHCHCH)(CO)3* + H*", "values": "as above"}, {"step": "Ru(CH2CHCHCH2)(CO)3* → Ru(CO)3* + CH2CHCHCH2*", "rev-vdW-DF2": [-0.12, 0.32, 9.9, 10.5, 10.9], "r²SCAN+rVV10": [-0.14, 0.38, 9.2, 10.0, 10.5], "optB88-vdW": [-0.05, 0.28, 10.3, 10.8, 11.2], "RPBE": [-0.18, 0.3, 10.1, 10.6, 11.0], "bonds_at_the_saddle": "Ru–C 2.33 Å", "log10_prefactor": 13.3}, {"step": "Ru(CH2CHCHCH2)(CO)3* → Ru(CH2CHCHCH2)(CO)2* + CO*", "rev-vdW-DF2": [0.14, 0.7, 6.7, 8.0, 8.9], "r²SCAN+rVV10": [0.19, 0.76, 6.1, 7.5, 8.5], "optB88-vdW": [0.03, 0.7, 6.7, 8.0, 8.9], "RPBE": [-0.37, 0.67, 7.0, 8.2, 9.1], "bonds_at_the_saddle": "Ru–C 2.83 Å", "log10_prefactor": 14.2}, {"step": "Ru(CH2CHCHCH2)(CO)3* → Ru(CH2CHCHCH2)(CO)3(g)", "rev-vdW-DF2": [4.23, 4.23, -26.1, -18.2, -12.6], "r²SCAN+rVV10": [4.88, 4.88, -33.1, -23.9, -17.5], "optB88-vdW": [4.0, 4.0, -23.8, -16.2, -10.9], "RPBE": [1.61, 1.61, 1.8, 4.8, 7.0], "log10_prefactor": 19.0}], "N2O*": [{"step": "N2O* → NO* + N*", "rev-vdW-DF2": [-2.16, 0.07, 12.2, 12.3, 12.4], "r²SCAN+rVV10": [-2.24, 0.1, 11.9, 12.1, 12.2], "optB88-vdW": [-2.15, 0.07, 12.2, 12.4, 12.4], "RPBE": [-2.19, 0.05, 12.4, 12.5, 12.5], "bonds_at_the_saddle": "N–N 1.62 Å", "log10_prefactor": 12.9}, {"step": "N2O* → N2* + O*", "values": "as above"}, {"step": "N2O* → N2O(g)", "rev-vdW-DF2": [1.25, 1.25, 3.3, 5.6, 7.2], "r²SCAN+rVV10": [1.47, 1.47, 1.0, 3.7, 5.6], "optB88-vdW": [1.22, 1.22, 3.7, 5.9, 7.5], "RPBE": [0.2, 0.2, 13.0, 13.1, 13.1], "log10_prefactor": 16.6}], "CH2CHCHCH2*": [{"step": "CH2CHCHCH2* → CH2CHCHCH* + H*", "rev-vdW-DF2": [-0.31, 0.34, 10.3, 10.8, 11.1], "r²SCAN+rVV10": [-0.34, 0.34, 10.3, 10.7, 11.1], "optB88-vdW": [-0.27, 0.37, 9.9, 10.5, 10.9], "RPBE": [-0.28, 0.36, 10.0, 10.6, 11.0], "bonds_at_the_saddle": "C–H 1.56 Å", "log10_prefactor": 13.7}, {"step": "CH2CHCHCH2* + O* → CH2CHCHCH* + OH*", "rev-vdW-DF2": [0.42, 1.46, -1.2, 1.4, 3.1], "r²SCAN+rVV10": [0.47, 1.56, -2.3, 0.5, 2.4], "optB88-vdW": [0.43, 1.49, -1.5, 1.1, 2.9], "RPBE": [0.39, 1.46, -1.2, 1.4, 3.2], "bonds_at_the_saddle": "C–H 1.49 Å, H–O 1.27 Å", "log10_prefactor": 14.2}, {"step": "CH2CHCHCH2* → CH2CHCHCH2(g)", "rev-vdW-DF2": [2.5, 2.5, -8.7, -4.0, -0.8], "r²SCAN+rVV10": [2.91, 2.91, -13.0, -7.6, -3.8], "optB88-vdW": [2.27, 2.27, -6.2, -2.0, 1.0], "RPBE": [1.01, 1.01, 7.2, 9.1, 10.4], "log10_prefactor": 18.0}], "CO*": [{"step": "CO* → CO(g)", "rev-vdW-DF2": [2.03, 2.03, -5.3, -1.7, 0.8], "r²SCAN+rVV10": [2.22, 2.22, -7.3, -3.4, -0.6], "optB88-vdW": [1.99, 1.99, -4.8, -1.3, 1.1], "RPBE": [1.65, 1.65, -1.2, 1.7, 3.7], "log10_prefactor": 16.2}, {"step": "CO* → C* + O*", "rev-vdW-DF2": [-0.25, 2.03, -8.7, -5.1, -2.5], "r²SCAN+rVV10": [-0.44, 2.07, -9.1, -5.4, -2.8], "optB88-vdW": [-0.18, 2.13, -9.8, -5.9, -3.2], "RPBE": [0.21, 2.42, -12.9, -8.5, -5.4], "bonds_at_the_saddle": "C–O 1.77 Å", "log10_prefactor": 12.8}]}, "the_precursor_alone": {"about": "One dose and purge of the precursor on the clean face at 400 °C, in rev-vdW-DF2's simulation.", "gases_given_off_less_taken_up_per_nm2": {"CO(g)": 12, "H2(g)": 9.3, "Ru(CH2CHCHCH2)(CO)3(g)": -4.0, "CH2CHCHCH2(g)": 0.0082}, "left_on_each_nm2": {"CCHC*": 5.3}, "one_of_its_routes": "Ru(CH2CHCHCH2)(CO)3(g) → Ru(s) + 4/3 CCHC* + 3 CO(g) + 7/3 H2(g)", "steps": [{"step": "Ru(CH2CHCHCH2)(CO)3(g) → Ru(CH2CHCHCH2)(CO)3*", "values": "as above"}, {"step": "Ru(CH2CHCHCH2)(CO)3* → Ru(CH2CHCHCH)(CO)3* + H*", "values": "as above"}, {"step": "Ru(CH2CHCHCH)(CO)3* → Ru(CO)3* + CH2CHCHCH*", "values": "as above"}, {"step": "Ru(CO)3* → Ru(CO)2* + CO*", "values": "as above"}, {"step": "CH2CHCHCH* → CHCHCHCH* + H*", "values": "as above"}, {"step": "Ru(CO)2* → Ru(CO)* + CO*", "values": "as above"}, {"step": "CHCHCHCH* → CHCHCHC* + H*", "values": "as above"}, {"step": "CHCHCHC* → CHCHC* + CH*", "values": "as above"}, {"step": "CHCHC* → CCHC* + H*", "values": "as above"}, {"step": "Ru(CO)* → Ru* + CO*", "values": "as above"}, {"step": "CO* → CO(g)", "times": "3", "values": "as above"}, {"step": "CH* → C* + H*", "times": "1/3", "values": "as above"}, {"step": "2 CH* → C2H2*", "times": "1/3", "rev-vdW-DF2": [0.42, 1.22, -0.2, 2.1, 3.7], "r²SCAN+rVV10": [0.53, 1.34, -1.6, 1.0, 2.7], "optB88-vdW": [0.45, 1.23, -0.4, 2.0, 3.6], "RPBE": [0.38, 1.17, 0.3, 2.5, 4.1], "bonds_at_the_saddle": "C–C 2.09 Å", "log10_prefactor": 12.8}, {"step": "C2H2* → CHC* + H*", "times": "1/3", "rev-vdW-DF2": [-0.07, 0.68, 7.3, 8.3, 9.1], "r²SCAN+rVV10": [-0.15, 0.65, 7.6, 8.6, 9.4], "optB88-vdW": [-0.02, 0.73, 6.7, 7.9, 8.8], "RPBE": [-0.01, 0.74, 6.6, 7.8, 8.7], "bonds_at_the_saddle": "C–H 1.59 Å", "log10_prefactor": 14.3}, {"step": "CHC* + C* → CCHC*", "times": "1/3", "rev-vdW-DF2": [0.33, 1.23, 0.0, 2.3, 3.9], "r²SCAN+rVV10": [0.47, 1.34, -1.1, 1.4, 3.1], "optB88-vdW": [0.3, 1.25, -0.1, 2.2, 3.8], "RPBE": [0.27, 1.23, 0.1, 2.3, 3.9], "bonds_at_the_saddle": "C–C 1.90 Å", "log10_prefactor": 13.1}, {"step": "2 H* → H2*, with no saddle by assumption", "times": "7/3", "values": "as above"}, {"step": "H2* → H2(g)", "times": "7/3", "values": "as above"}, {"step": "Ru* → Ru(s)", "values": "as above"}]}, "by_thermodynamics": {"about": "Each reactant's most favourable overall reaction by itself or with the film, whatever its rate, among the calculated solids and this network's gases, by rev-vdW-DF2's free energy at 300 °C.", "Ru(CH2CHCHCH2)(CO)3": {"reaction": "Ru(CH2CHCHCH2)(CO)3(g) → Ru(s) + 4 C(s) + 3/2 CO2(g) + 3/2 CH4(g)", "electronic energy, and free energy at 200, 300 and 400 °C with each gas at 1 bar, in eV": {"rev-vdW-DF2": [-3.34, -4.27, -4.46, -4.63], "r²SCAN+rVV10": [-3.41, -4.34, -4.52, -4.7], "optB88-vdW": [-3.26, -4.19, -4.38, -4.55], "RPBE": [-2.63, -3.57, -3.75, -3.92]}, "agreement": "The functionals agree on the sign at 300 °C, where they differ by up to 0.77 eV, or 18% of its mean size."}, "N2O": {"reaction": "1/2 Ru(s) + N2O(g) → 1/2 RuO2(s) + N2(g)", "electronic energy, and free energy at 200, 300 and 400 °C with each gas at 1 bar, in eV": {"rev-vdW-DF2": [-2.04, -1.99, -1.97, -1.95], "r²SCAN+rVV10": [-2.28, -2.23, -2.21, -2.2], "optB88-vdW": [-2.26, -2.21, -2.19, -2.17], "RPBE": [-1.65, -1.6, -1.58, -1.56]}, "agreement": "The functionals agree on the sign at 300 °C, where they differ by up to 0.63 eV, or 32% of its mean size."}}, "decomposition_in_the_gas": {"method": "Single points in Gaussian bases in our DFT code, on PBE0-D3(BJ) structures, for the single steps that a search with the learned potential OrbMol-v2 found likeliest. Saddles have transition-state theory's rates, and bonds that break without one a ceiling, from rejoining at every collision. The rates are for 10 Pa of the vapour in 100 Pa of N2, and are forward ones alone, so less is lost where the products rejoin. Surfaces, chains and routes of several steps aren't counted, and can be far faster. Against 5 measured rates of silanes' and aluminium alkyls' eliminations at high pressure, the rates were off by a mean factor of 18.1 in ωB97M-V, 19.8 in PBE0-D3(BJ) and 86.0 in r²SCAN-D4. As free-energy barriers, in ωB97M-V, 8 differences between them of over 0.2 eV (0.68 on average) were 29% off, and 100% had the right sign. So ωB97M-V missed our pass mark (tenfold, with differences under 50% off and 85% right in sign). No transition metal's rate was checked, nor the slowing at low pressure. These rates aren't in the simulation.", "Ru(CH2CHCHCH2)(CO)3": {"fastest_at_400_°C": "Ru(CH2CHCHCH2)(CO)3 → Ru(CH2CHCHCH2)(CO)2 + CO", "log10 of a ceiling on the calculated channels' forward rate per second at 200, 300 and 400 °C": {"ωB97M-V": [0.9, 3.8, 5.4], "PBE0-D3(BJ)": [-1.2, 2.2, 4.4], "r²SCAN-D4": [-1.7, 1.8, 4.2], "ωB97M(2)": [-0.8, 2.5, 4.7], "CCSD(T)": [0.4, 3.5, 5.2]}}, "N2O": {"fastest_at_400_°C": "N2O → N2 + O", "doubts": ["Some of these results are doubtful; see the notes after them."], "log10 of a ceiling on the calculated channels' forward rate per second at 200, 300 and 400 °C": {"ωB97M-V": [-8.2, -5.2, -3.2], "PBE0-D3(BJ)": [-12.3, -8.5, -5.9], "r²SCAN-D4": [-14.2, -10.2, -7.3], "ωB97M(2)": [-8.5, -5.5, -3.4], "CCSD(T)": [-7.4, -4.6, -2.6]}, "notes_on_the_results": {"doubts": ["The fastest channel, N2O → N2 + O, needs a change of spin, so its real rate may be lower by many powers of ten."]}}}}, "simulated_growth": {"about": "Simulated every 25 °C. Growth is the metal's atoms a nm² in the last cycle, and counts from 0.15. It's unlimited, as in chemical vapour deposition, if it's over 30 or if a dose of the precursor by itself still deposits over a quarter as much after 200 to 1,900 s of it, on the shared steps, which lack any traps or routes that this cycle's add. That deposit may then still be changing, by tenfold or more. What one reactant deposits otherwise is named at about that share, and etching is a net loss of the metal. Such rates assume an endless supply of gas. Self-limited growth needn't be saturated, since the cycle may clear the residues that stop a reactant by itself. A window is where growth is self-limited, the metal's share of the deposit is within 9 at.% of the film's, the precursor doesn't go on depositing with its residues, and no foreign solid is named. One is named only if it's favoured at the end of every dose (in unlimited growth, of the precursor's), among the elements and the incomplete set of compounds, nearly all binary, that were calculated. The face also has to hold over one atom a nm² of each of its foreign elements, even if only in whole ligands, so a solid may be favoured within a window too. Of several, the one that gains most for each of its atoms is named, though another may be more stable. All four functionals put every checked deposition from a halide, a carbonyl or RuO4 too far uphill, by about half of its enthalpy's mean size, so a lack of growth, or etching, may be false even where they agree.", "doubt": "As the precursor lands, a ligand already lets go of much of its hold on the metal, so its binding includes that, and its first barriers aren't those of the whole molecule. Whether a search finds such a form is partly chance, and can make similar precursors' binding differ by over 2 eV. The precursor's carbon has no sink in the model's main runs, so any that stays shuts the face, and limits the growth by assumption. A lack of deposition by the precursor alone, or a window's upper end, is therefore no sign that it's stable. In the other limit, if its carbon can also become graphite with no barrier, which may be too easy, the precursor alone first goes on depositing at 250 °C in rev-vdW-DF2. Only bare C atoms and chains become graphite, so any other fragments can jam the face, and delay that by over 100 K. Whether rev-vdW-DF2 has a window rests on which adsorbates are assumed to crowd each other.", "rev-vdW-DF2": {"outcomes": {"50 to 250 °C": "no growth of Ru, with solid C favoured", "275 °C": "self-limited growth, with solid C favoured", "300 to 650 °C": "self-limited growth"}, "°C": [100, 150, 200, 250, 300, 350, 400], "Ru in a cycle": [0, 0, 0, 0.092, 3.8, 4.0, 4.5], "Ru from the precursor alone, with no sink for its carbon": [0, 0, 0, 0, 0, 0, 0], "Ru from the precursor alone, if its residues can form solids, and its carbon graphite, with no barrier": [0.025, 0, 0, 5.3, 5.7, 14, 120], "C left in broken ligands by its first dose": [8.1, 15, 16, 16, 16, 16, 16], "at_250_°C_where_the_cycles_give_no_growth": {"left_on_each_nm2": {"O*": 12, "CCHC*": 5.0, "N*": 0.25, "CCHCHC*": 0.11}, "most_limiting_step": "C* + O* → CO*, in the dose and purge of N2O. Its barrier on the bare face is 2.28 eV. Made ten times faster both ways, it raises the growth a few cycles later from 0.092 to 1, the most of 32 tried that pile up no residue. Over the last 20 of 200 more cycles the mean growth is 0.99 with that haste, and 0.097 without."}}, "r²SCAN+rVV10": {"outcomes": {"50 to 275 °C": "no growth of Ru, with solid C favoured", "300 to 325 °C": "self-limited growth, with solid C favoured", "350 to 650 °C": "self-limited growth"}, "°C": [100, 150, 200, 250, 300, 350, 400], "Ru in a cycle": [0, 0, 0, 0, 0.71, 4.0, 4.2], "Ru from the precursor alone, with no sink for its carbon": [0.024, 0, 0, 0, 0, 0, 0], "Ru from the precursor alone, if its residues can form solids, and its carbon graphite, with no barrier": [0.024, 0, 0, 5.3, 5.4, 7.7, 42], "still_changing_in_the_last_cycle": "75 °C", "C left in broken ligands by its first dose": [7.7, 11, 16, 16, 16, 16, 16], "at_275_°C_where_the_cycles_give_no_growth": {"left_on_each_nm2": {"O*": 14, "CCHC*": 5.2}, "most_limiting_step": "C* + O* → CO*, in the dose and purge of N2O. Its barrier on the bare face is 2.51 eV. Made ten times faster both ways, it raises the growth a few cycles later from 0.036 to 0.63, the most of 29 tried that pile up no residue. Over the last 20 of 200 more cycles the mean growth is 0.63 with that haste, and 0.036 without."}}, "optB88-vdW": {"outcomes": {"50 to 250 °C": "no growth of Ru, with solid C favoured", "275 to 300 °C": "self-limited growth, with solid C favoured", "325 to 600 °C": "self-limited growth", "625 °C": "self-limited growth; the precursor by itself deposits more if its residues can form RuC (which is unstable to its elements at 300 °C, and so stands for an impure film)", "650 °C": "unlimited growth, with solid C favoured; the precursor by itself deposits more if its residues can form RuC (which is unstable to its elements at 300 °C, and so stands for an impure film)"}, "°C": [100, 150, 200, 250, 300, 350, 400], "Ru in a cycle": [0, 0, 0, 0.0073, 2.8, 4.0, 4.4], "Ru from the precursor alone, with no sink for its carbon": [0, 0, 0, 0, 0, 0, 0], "Ru from the precursor alone, if its residues can form solids, and its carbon graphite, with no barrier": [0, 0.007, 0, 5.1, 5.5, 10, 80], "C left in broken ligands by its first dose": [8.6, 15, 15, 16, 16, 16, 16], "at_250_°C_where_the_cycles_give_no_growth": {"left_on_each_nm2": {"O*": 14, "CCHC*": 5.3, "N*": 0.062}, "most_limiting_step": "C* + O* → CO*, in the dose and purge of N2O. Its barrier on the bare face is 2.30 eV. Made ten times faster both ways, it raises the growth a few cycles later from 0.0073 to 0.17, the most of 26 tried that pile up no residue. Over the last 20 of 200 more cycles the mean growth is 0.17 with that haste, and 0.0074 without."}}, "RPBE": {"outcomes": {"50 to 325 °C": "no growth of Ru, with solid C favoured", "350 to 425 °C": "self-limited growth, with solid C favoured", "450 to 650 °C": "self-limited growth"}, "°C": [100, 150, 200, 250, 300, 350, 400], "Ru in a cycle": [0, 0, 0, 0, 0.041, 0.31, 2.2], "Ru from the precursor alone, with no sink for its carbon": [0, 0, 0.007, 0, 0, 0, 0], "Ru from the precursor alone, if its residues can form solids, and its carbon graphite, with no barrier": [0, 0, 1.3, 5.3, 68, 990, 8400], "earlier_cycles_that_did_grow_where_the_last_doesn't,_if_ten_or_more": {"325 °C": 16}, "C left in broken ligands by its first dose": [12, 12, 12, 13, 16, 16, 15], "at_325_°C_where_the_cycles_give_no_growth": {"left_on_each_nm2": {"CCHC*": 5.0, "N*": 3.7, "O*": 1.4, "C*": 0.18}, "most_limiting_step": "N2O* → N2* + O*, in the dose and purge of N2O. Its barrier on the bare face is 0.08 eV. Made ten times faster both ways, it raises the growth a few cycles later from 0.11 to 0.44, the most of 22 tried that pile up no residue. Over the last 20 of 200 more cycles the mean growth is 0.62 with that haste, and 0.1 without."}}, "rev-vdW-DF2, if every adsorbate crowds every other": {"50 to 325 °C": "no growth of Ru, with solid C favoured", "350 to 375 °C": "no growth of Ru, with solid RuO2 favoured", "400 °C": "self-limited growth, with solid C favoured", "425 to 475 °C": "no growth of Ru, with solid RuO2 favoured", "500 °C": "etching, with solid RuO2 favoured", "525 to 575 °C": "etching", "600 to 650 °C": "etching; the precursor by itself deposits more if its residues can form RuC (which is unstable to its elements at 300 °C, and so stands for an impure film)"}}, "one_simulated_cycle": {"about": "Cycle 7 of rev-vdW-DF2's simulation at 350 °C, on each nm². Only the largest amounts are given.", "doses": [{"dose": "Ru(CH2CHCHCH2)(CO)3", "gases_given_off_less_taken_up": {"CO(g)": 10, "H2(g)": 9.7, "CO2(g)": 4.5, "Ru(CH2CHCHCH2)(CO)3(g)": -4.0, "HCN(g)": 0.32, "H2O(g)": 0.051, "CH2CHCHCH2(g)": 0.011}, "left_after_its_purge": {"O*": 6.4, "CCHC*": 4.1, "C*": 0.77, "CCHCHC*": 0.12}}, {"dose": "N2O", "gases_given_off_less_taken_up": {"N2O(g)": -34, "N2(g)": 33, "CO2(g)": 13, "H2(g)": 2.1, "NO(g)": 0.32, "CO(g)": 0.28, "H2O(g)": 0.047}, "left_after_its_purge": {"O*": 14, "CN*": 0.32}}]}, "simulated_window_up_to_400_°C": {"rev-vdW-DF2": "300 to 400 °C", "r²SCAN+rVV10": "350 to 400 °C", "optB88-vdW": "325 to 400 °C", "RPBE": "none", "agreement": "The functionals disagree on whether there is one.", "rev-vdW-DF2, if every adsorbate crowds every other": "none", "what the precursor's own deposition leaves of each window if its carbon can also become graphite with no barrier": {"rev-vdW-DF2": "none", "r²SCAN+rVV10": "none", "optB88-vdW": "none"}, "caveat": "Within rev-vdW-DF2's window, a long dose of the precursor by itself favours solid C. It might go on decomposing on that solid, which the model can't show, so a real window may end far lower.", "solids_within_a_cycle": "At 350 °C rev-vdW-DF2 favours solid C after Ru(CH2CHCHCH2)(CO)3, by 0.97 eV an atom; and RuO2 after N2O, by 0.04 eV an atom. The model keeps such atoms on top, for another dose to remove, so a real film may be less pure, or that solid.", "self-limited growth, without the window's other conditions": {"rev-vdW-DF2": "275 to 400 °C", "r²SCAN+rVV10": "300 to 400 °C", "optB88-vdW": "275 to 400 °C", "RPBE": "350 to 400 °C"}}}